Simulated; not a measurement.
{"formula": "HfCrCo4", "space_group": "F-43m", "property": "magnetocrystalline anisotropy and orbital moments", "method": {"name": "r²SCAN with spin–orbit coupling, by second variation with a local stand-in for r²SCAN's exchange–correlation kernel in the spins' response", "program": "dft", "known_error": "We haven't tested its orbital moments against measurements."}, "notes": ["Orbital moments are means over a site's atoms, within atomic spheres, in second variation, and positive where parallel to the atom's spin.", "The finest k-mesh has 512 points, with 55 empty bands and a smearing of 0.1 eV.", "The remaining notes are on the crystal's structure and ground state.", "r²SCAN puts the magnetic metals Cr, Fe and Co too low in energy beside many of their compounds, so one that has been made can seem unstable, most of all where that element is among its competing phases.", "r²SCAN can give a metal moments that are too large, or that the real one lacks, and can choose the wrong order."], "values": {"anisotropy_constant_MJ_per_m3": null, "spin_magnetisation_T": 1.45, "orbital_moments_μB": {"spins along a": {"Hf": -0.015, "Cr": -0.037, "Co": 0.091}}}, "structure": {"cell": {"a": 6.776}, "sites": [["Hf", "4a", 0, 0, 0], ["Cr", "4c", 0.25, 0.25, 0.25], ["Co", "16e", 0.6248, 0.6248, 0.6248]], "relaxed_in": "r²SCAN", "starting_structure": "a calculated one from the Alexandria database"}, "ground_state": {"method": "r²SCAN", "program": "dft", "energy_above_hull_meV_per_atom": 43, "magnetic_order": "ferromagnetic"}, "notes_on_the_results": {"notes": ["Spin–orbit coupling is added to the collinear state by second variation. In r²SCAN the spin moments within atomic spheres are Hf −0.24, Cr 3.22, Co 1.79 μB.", "The crystal and its order are cubic, so to second order in the coupling no direction is favoured. The fourth-order constant that is left isn't calculated. In a metal it is usually some hundredths of a MJ/m³, but can be much more where an atom has a large orbital moment."]}, "run_times": {"this_property": ["r²SCAN single point with force-theorem magnetic anisotropy (6 atoms, 8×8×8 k-mesh, spin-polarised): 67 s on 4 vCPUs (Intel Xeon)."]}}